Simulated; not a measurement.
{"formula": "Y2Rh5AgB2", "space_group": "P4/mbm", "property": "Bader charges", "method": {"name": "r²SCAN, with Bader's analysis of the density", "program": "our DFT code", "known_error": "In our tests on over 100 crystals, our DFT code's and VASP's mean charges of an element differed by 0.01 e in the median, and by about 0.3 e at most, in perchlorates, where our DFT code's match a calculation with all the electrons."}, "notes": ["Sites are numbered by element in the order of the structure's list, and are given only where an element's atoms differ by 0.05 e or more.", "A Bader charge is not an oxidation state: in a salt it's usually smaller, and in an alloy it also counts how the atoms share the space.", "Our own script averages the atoms' charges, and gives any maximum of the density on a bond between two like atoms of a non-metal or metalloid to those atoms.", "Electrons between the atoms, as in an electride, count as an atom's unless the density has a maximum there."], "structure": {"cell": {"a": 9.558, "c": 3.197}, "sites": [["Y", "4g", 0.1765, 0.6765, 0], ["Rh", "2c", 0, 0.5, 0.5], ["Rh", "8j", 0.0706, 0.2267, 0.5], ["Ag", "2a", 0, 0, 0], ["B", "4g", 0.3772, 0.8772, 0]], "relaxed_in": "r²SCAN", "starting_structure": "a calculated one from the Alexandria database"}, "values": {"mean_charges_e": {"Y": 1.71, "Rh": -0.58, "Ag": -0.2, "B": -0.14}, "charges_of_unlike_sites_e": {"Rh1": -0.52, "Rh2": -0.6}, "mean_basin_volumes_Å3": {"Y": 13.2, "Rh": 17.3, "Ag": 17.1, "B": 7.9}}, "ground_state": {"method": "r²SCAN", "program": "our DFT code", "energy_above_hull_meV_per_atom": 74, "magnetic_order": "none"}, "run_times": {"this_property": ["Our DFT code, r²SCAN single point with Bader charges (20 atoms, 324 k-points): 23 s on 16 vCPUs (Intel Xeon)."]}}